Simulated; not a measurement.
{"formula": "VMo5", "space_group": "Cmmm", "property": "relaxed structure and formation energy", "method": {"name": "r²SCAN", "program": "dft", "known_error": "On alloys and other crystals with few anions or none in our tests, it missed measured formation enthalpies by 0.05 eV per atom and volumes by 1.5% on average. Its competing phases and elements may have used any of our builds. Put on one zero, their energies agreed within 0.13 meV per atom in nine of ten, but about one magnetic run in fifty ended in another state."}, "notes": ["A learned potential took the relaxation's first steps, and DFT finished it. No distortion of lower symmetry was looked for, except any that an order of spins or orbitals brings, so the crystal may be unstable against one.", "The hull is built from a list of measured and predicted phases of these elements, in the same method. Most of those were relaxed by a learned potential and then loosely by DFT, which in a few left the potential's cell as it was.", "In our tests the cohesive energies of 22 transition metals missed by 0.4 eV per atom on average, and a compound carries its elements' errors in proportion.", "The states at the Fermi level are averaged over about 0.1 eV.", "A label such as Mo1 counts that element's sites, in the structure's order.", "The formation energy is relative to bcc V and bcc Mo."], "values": {"formation_energy_eV_per_atom": -0.071, "energy_above_hull_meV_per_atom": 6, "cohesive_energy_eV_per_atom": 5.54, "band_gap_eV": 0.0, "states_at_fermi_level_per_eV_per_atom": 0.49, "unenhanced_sommerfeld_coefficient_mJ_per_K2_per_mol_of_atoms": 1.17, "density_g_per_cm3": 9.64, "volume_Å3_per_atom": 15.24, "magnetic_order": "none", "dimensions_of_bonding": 3, "is_polar": false, "nearest_neighbours_Å": {"Mo–Mo": 2.69, "V–Mo": 2.69}, "neighbours": {"V": "12 Mo (4 at 2.69, 4 at 2.71 and 4 at 3.11 Å) and 2 V at 3.13 Å", "Mo1": "10 Mo (4 at 2.69, 4 at 3.11 and 2 at 3.13 Å) and 4 V at 2.71 Å", "Mo2": "12 Mo (8 at 2.69 to 2.73 and 4 at 3.13 to 3.14 Å) and 2 V at 3.11 Å", "Mo3": "2 V at 2.69 Å and 12 Mo (6 at 2.71 to 2.73 and 6 at 3.11 to 3.15 Å)"}, "lowest_mixture_of_other_formulas": [{"formula": "VMo4", "space_group": "R-3m", "share_of_atoms": 0.5, "formation_energy_eV_per_atom": -0.089, "structure_is_by_analogy": true}, {"formula": "V2Mo13", "space_group": "P-1", "share_of_atoms": 0.5, "formation_energy_eV_per_atom": -0.063, "structure_is_from": "OQMD"}], "energy_above_that_mixture_meV_per_atom": 5}, "structure": {"cell": {"a": 4.419, "b": 13.237, "c": 3.125}, "sites": [["V", "2a", 0, 0, 0], ["Mo", "2c", 0.5, 0, 0.5], ["Mo", "4i", 0, 0.3345, 0], ["Mo", "4j", 0, 0.1651, 0.5]], "relaxed_in": "r²SCAN", "before_relaxation": {"source": "a calculated one from the Alexandria database", "space_group": "Cmmm", "cell": {"a": 4.442, "b": 13.314, "c": 3.136}, "sites": [["V", "2a", 0, 0, 0], ["Mo", "2c", 0.5, 0, 0.5], ["Mo", "4i", 0, 0.3343, 0], ["Mo", "4j", 0, 0.1649, 0.5]]}}, "notes_on_the_results": {"notes": ["The crystal lies 6 meV per atom above another structure of this formula, one from Alexandria in space group Cmmm too but with its atoms arranged differently. That structure has a formation energy of −0.078 eV per atom and 15.2 Å³ per atom, and is listed with 6 atoms in its primitive cell. On its own mesh of k-points, that structure's gap is zero in r²SCAN.", "No lower state came from starting with parallel or opposed spins."]}, "run_times": {"relaxation_and_ground_state": ["The learned potential PET-OMat, first guess at the structure, which DFT may not use (6 atoms): 6 s on 4 vCPUs (AMD EPYC).", "r²SCAN single point, 9 runs: from 7 s (6 atoms, 96 k-points, spin-polarised) to 25 s (12 atoms, 168 k-points, spin-polarised, light settings) on 4 vCPUs (AMD EPYC), summing to 2.0 min.", "r²SCAN single point, 2 runs (12 atoms, spin-polarised, light settings): 10 s (168 k-points) and 12 s (192 k-points) on 16 vCPUs (AMD EPYC).", "r²SCAN relaxation (6 atoms, 384 k-points, 6 steps): 16 s on 4 vCPUs (AMD EPYC).", "r²SCAN single point with band energies (6 atoms, 486 k-points, bands at 382 k-points): 7 s on 16 vCPUs (AMD EPYC).", "Together these used 17 vCPU-minutes."]}}